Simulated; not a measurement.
{"formula": "C10H14Cl2N10O", "space_group": "P2/c", "property": "orbital make-up of the electronic states", "method": {"name": "r²SCAN+rVV10, with Löwdin's projections of the states", "program": "our DFT code", "known_error": "In our tests on 61 crystals, our DFT code and VASP agreed within 0.05 eV on a centre and 1 point on a share nine times in ten, but another choice of orbitals often changes a share by 10 to 60% of itself, and typically moves a centre by 0.1 eV, or by 0.3 for an early metal's d and 0.7 for a metal's p."}, "notes": ["Our DFT code projects the states on free atoms' orbitals, made orthogonal by Löwdin's method, and our own script averages over energy, so counts and shares are approximate.", "A shell's centre is the mean energy of the middle 80% of its filled states, over all its element's atoms, and its marks are the means around their 10% and 90% points. Its count includes its share of the bonds, so a formally empty shell has one too.", "Energies are from the valence-band top, and states are counted down to −12 eV. A shell may have gaps between its marks, so its centre is a mean and needn't be a level. Weight in a distant band can pull a mark far out, and the centre too.", "The shares of the highest filled and the lowest empty state are means over any states that are degenerate with them. Those within 0.3 eV can differ, since a flatter band nearby can outweigh that state.", "The rest of the states lies in shells that aren't named, such as most elements' outer s, or in no orbital, as between the atoms.", "The remaining notes are on the crystal's structure and ground state.", "In a crystal of molecules, the gap in r²SCAN+rVV10 was typically 35 to 45% narrower than by G₀W₀ in our tests."], "caution": "Some of these results are doubtful; see the notes after them.", "values": {"filled_shells": {"C 2p": {"electrons_per_atom": 2.3, "centre_eV": -5.79, "lower_mark_eV": -10.1, "upper_mark_eV": -1.0}, "H 1s": {"electrons_per_atom": 0.5, "centre_eV": -7.15, "lower_mark_eV": -10.2, "upper_mark_eV": -4.5}, "O 2p": {"electrons_per_atom": 5.0, "centre_eV": -4.35, "lower_mark_eV": -7.5, "upper_mark_eV": -1.8}, "N 2p": {"electrons_per_atom": 3.7, "centre_eV": -5.06, "lower_mark_eV": -9.9, "upper_mark_eV": -1.1}, "Cl 3p": {"electrons_per_atom": 5.7, "centre_eV": -0.87, "lower_mark_eV": -1.5, "upper_mark_eV": -0.6}}, "shares_within_0.3_eV_of_the_valence_band_top_percent": {"C 2p": 52, "N 2p": 44, "Cl 3p": 3, "the rest": 1}, "shares_within_0.3_eV_of_the_conduction_band_bottom_percent": {"C 2p": 60, "N 2p": 34, "the rest": 5}, "shares_of_the_highest_filled_state_percent": {"C 2p": 58, "N 2p": 39, "Cl 3p": 2, "the rest": 1}, "shares_of_the_lowest_empty_state_percent": {"C 2p": 61, "N 2p": 34, "the rest": 5}}, "structure": {"cell": {"a": 8.583, "b": 4.793, "c": 18.949, "beta": 112.09}, "sites": [["C", "4g", 0.1177, 0.0993, 0.435], ["C", "4g", 0.2058, 0.1263, 0.5139], ["C", "4g", 0.3109, 0.2733, 0.942], ["C", "4g", 0.3081, 0.2347, 0.6312], ["C", "4g", 0.3408, 0.0533, 0.0485], ["H", "4g", 0.0579, 0.4054, 0.0818], ["H", "4g", 0.0745, 0.219, 0.1636], ["H", "4g", 0.0914, 0.3915, 0.752], ["H", "4g", 0.1152, 0.1456, 0.8449], ["H", "4g", 0.3316, 0.3363, 0.6854], ["H", "4g", 0.3436, 0.4288, 0.9082], ["H", "4g", 0.495, 0.0754, 0.3354], ["O", "2e", 0, 0.7368, 0.25], ["N", "4g", 0.0102, 0.2544, 0.1068], ["N", "4g", 0.1771, 0.1086, 0.9027], ["N", "4g", 0.1866, 0.3053, 0.5666], ["N", "4g", 0.398, 0.2543, 0.015], ["N", "4g", 0.4038, 0.02, 0.6233], ["Cl", "4g", 0.2803, 0.3079, 0.2752]], "relaxed_in": "r²SCAN+rVV10", "starting_structure": "a measured one from the Crystallography Open Database"}, "ground_state": {"method": "r²SCAN+rVV10", "program": "our DFT code", "energy_above_hull_meV_per_atom": 119, "magnetic_order": "none"}, "notes_on_the_results": {"notes": ["What a shell has below the lowest energy that is counted, as in the 2s bands of N, O and F, is left out, so its count can be short. That limit may run through a band here, so the marks and centres of C 2p and H 1s may depend on it."]}, "run_times": {"this_property": ["Our DFT code, r²SCAN+rVV10 single point with density of states (74 atoms, 54 k-points, 336-point k-mesh for the density of states): 4.1 min on 16 vCPUs (Intel Xeon)."]}}